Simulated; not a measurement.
{"material": "amorphous SiO₂/largely crystalline HfO₂ with an oxide layer of 50% Ca and 50% Mg, at 10.9×10¹⁴ cations/cm²", "family": "thinner and thicker dipole layers between amorphous silica and largely crystalline hafnia", "design": {"dopant": "Ca", "codopant": "Mg", "share": 50, "cations": 12}, "added_cations_1e14_per_cm2": {"Ca": 5.44, "Mg": 5.44}, "method": "Learned potentials made this structure. NEP89 quenched the two films, and PET-MAD relaxed them, and then, with every mass set to 25 u, melted the middle of the stack at 5000 K, held it at 3200 K for 4.5 ps, cooled it to 1400 K in 9 ps and then to 100 K, and relaxed it. r²SCAN at 500 eV (PAW, Γ point, dipole correction) then relaxed it for up to 12 steps, towards 0.12 eV/Å. Atoms tagged 0 stayed where the potentials put them, and those tagged 2 moved as one body. The undoped stacks' and crystalline oxides' values were calculated beforehand in the DFT code, with the same PAW files. A threshold shift is the vacuum step of a blank, which is the same stack with a layer of HfO₂, less this stack's. The blank's layer has as many cations as this one. What HSE06 adds to the blank is taken from a blank with eight. No cell was tested for whether bonds still join the silica to the hafnia.", "check_against_measurements": "At this dose the method failed its check. With La, Al and Y, mean shifts from the blank were 0.37 V off, where predicting no shift gives 0.29, though the three came out in the measured order. From the stack with no layer, which wasn't the check's zero, they were 0.20 V off. The measured values were interpolated or scaled from other doses, and the other elements and quantities are unchecked at this one. No measured shift was compared for Ca. Measured with Mg alone, in other stacks: −0.2 V (Ritzenthaler et al., ICICDT 2015) and −0.5 V (Sato et al., VLSI Symposium 2008), both at unknown doses.", "limits": "There is no silicon channel, gate metal or fixed charge, and the layer was put at the interface by hand. The potentials have no explicit long-range electrostatics. PET-MAD's energies favour large dipoles more than r²SCAN's do, so it probably exaggerates differences between layers. The slab's free faces can set its gap. The melt's height is fixed by an assumed volume for each oxide, which the added thickness mostly repeats.", "note": "This is one small glass. Its step scatters from glass to glass by 0.6 to 1.2 V, depending on the layer, so only the mean of many is a prediction. A state's shares are as the DFT code divides it among the atoms, and another division would give other shares.", "zero_of_the_shifts": "The blank only adds HfO₂ to HfO₂, which should shift nothing, yet its vacuum step lies 0.41 ± 0.05 V from that of the stack with no layer, for an unknown cause. So the zero of these shifts is unsure by about that much, and those from the blank were mostly more negative than the measured ones.", "threshold_shift_of_all_cells_V": {"mean": -1.0, "standard_error": 0.08, "cells": 127, "mean_from_the_stack_with_no_layer": -0.579}, "r2SCAN": {"vacuum_step_hafnia_less_silica_eV": -0.053, "slab_gap_eV": 3.964, "highest_filled_state_shares": {"Si": 0.01, "O": 0.94, "Hf": 0.03, "Ca": 0.02, "Mg": 0.01}, "lowest_empty_state_shares": {"Si": 0.2, "O": 0.68, "Hf": 0.01, "Ca": 0.07, "Mg": 0.05}, "threshold_shift_V": -1.709, "largest_force_left_eV_per_angstrom": 0.099, "dopants": {"Ca": {"effective_coordination_number": 4.3, "oxygen_bond_angstrom": 2.317, "share_of_its_oxygens_on_Si": 0.76, "share_of_its_oxygens_on_Hf": 0.24}, "Mg": {"effective_coordination_number": 3.99, "oxygen_bond_angstrom": 2.002, "share_of_its_oxygens_on_Si": 0.47, "share_of_its_oxygens_on_Hf": 0.53}}, "Si_O_Si_bridges": 40, "oxygens_on_one_Si": 16, "O_O_bonds": 0}, "structure_from_the_learned_potentials": {"cell_angstrom": [10.5, 10.5, 29.0], "elements": "Si O O Si O O O O O O O O O O Si O O O O Si O Si O Si O O O Si O O Si O Si Si O O O O O Si O O Si Si Si Si Si O O O O O O Si Si O O O Si Si Si Si O O O O O O Si Si O O O O Hf O O Hf Hf O O Hf O O O O O Hf Hf O O Hf Hf O O Hf O O O O O Hf O O O Hf Hf Hf O O Hf O O O Hf O O O O O O O O Hf O Hf Hf Hf Hf O O O O O O O O Hf Hf Hf Hf O O O Ca O O Mg O Mg O Mg Mg Ca O Mg O O O O O Ca O Mg O Ca Ca Ca", "tags": "100111110011010010000000101011011001100100010100000110010011110011111001221221222221111112221121211121212221121212221122112211212111221212221111111111111111111111111111", "positions_angstrom": [[5.7, 5.541, 9.88], [6.033, 1.217, 6.302], [3.886, 8.082, 8.618], [4.682, 2.933, 10.623], [3.559, 0.22, 13.171], [1.285, 6.483, 11.743], [10.132, 0.223, 9.983], [6.085, 2.564, 9.822], [4.447, 2.524, 8.029], [1.002, 2.716, 5.266], [3.078, 8.45, 14.467], [7.973, 2.635, 11.543], [8.086, 0.843, 7.988], [1.541, 8.021, 9.77], [3.244, 1.565, 8.559], [6.092, 9.52, 7.834], [1.83, 4.091, 11.844], [9.304, 9.105, 8.037], [6.905, 5.936, 6.031], [1.547, 9.244, 5.869], [5.449, 5.414, 8.281], [9.769, 4.477, 8.498], [0.288, 3.91, 7.398], [2.596, 6.413, 5.992], [9.769, 9.257, 16.161], [10.462, 9.365, 5.59], [7.948, 9.868, 10.257], [6.982, 0.121, 7.005], [4.903, 2.574, 12.152], [4.455, 4.62, 10.51], [2.14, 1.703, 5.88], [9.818, 4.875, 12.567], [3.771, 5.158, 14.942], [4.805, 9.402, 8.806], [7.857, 9.764, 5.936], [8.705, 3.305, 9.008], [5.686, 6.971, 10.622], [8.753, 5.523, 7.808], [1.642, 5.239, 5.394], [3.042, 9.205, 13.064], [5.622, 3.816, 6.13], [9.032, 7.354, 5.973], [8.516, 5.862, 6.244], [8.962, 7.812, 16.307], [4.952, 2.414, 6.478], [9.32, 9.898, 11.222], [9.152, 8.893, 6.402], [4.192, 6.049, 5.973], [2.104, 0.169, 5.328], [2.278, 7.878, 5.287], [9.487, 4.816, 5.383], [3.312, 2.12, 10.104], [9.886, 8.362, 11.282], [5.515, 5.344, 6.645], [2.284, 7.912, 8.37], [5.269, 9.543, 10.351], [2.138, 6.531, 7.547], [2.01, 1.713, 7.516], [8.888, 10.342, 8.981], [0.963, 8.015, 11.277], [0.501, 4.966, 11.513], [7.557, 3.258, 10.148], [3.814, 0.082, 8.396], [1.738, 9.137, 7.473], [0.035, 4.948, 9.887], [9.025, 0.074, 12.593], [7.089, 4.856, 10.395], [3.857, 8.121, 12.026], [5.384, 8.355, 11.488], [0.465, 4.179, 5.808], [3.65, 2.209, 5.531], [6.3, 8.827, 12.71], [7.269, 9.878, 23.668], [2.021, 2.867, 23.685], [7.374, 8.074, 19.6], [2.021, 9.871, 23.673], [4.464, 6.364, 23.734], [2.264, 8.123, 19.578], [5.893, 2.867, 22.194], [9.708, 2.871, 23.731], [7.268, 2.874, 23.662], [0.648, 9.872, 22.202], [9.71, 6.374, 23.725], [1.038, 4.746, 18.149], [0.259, 3.22, 16.259], [8.975, 4.633, 17.98], [3.476, 3.52, 15.042], [4.946, 2.783, 18.334], [7.589, 4.595, 19.615], [2.021, 6.374, 23.684], [4.464, 2.862, 23.729], [0.65, 2.873, 22.21], [2.373, 4.545, 19.666], [0.918, 2.873, 19.973], [10.034, 4.622, 21.916], [4.872, 9.848, 18.146], [2.057, 8.119, 21.722], [0.889, 9.87, 20.017], [6.157, 0.982, 18.24], [6.229, 4.757, 18.123], [7.305, 8.121, 21.717], [10.135, 6.291, 18.516], [10.032, 8.123, 21.91], [0.918, 6.394, 20.102], [2.06, 4.624, 21.729], [8.563, 8.122, 23.299], [3.313, 1.114, 23.307], [7.576, 1.111, 19.579], [3.432, 6.337, 19.794], [7.307, 4.629, 21.713], [2.325, 1.107, 19.571], [4.464, 9.864, 23.732], [6.111, 6.393, 20.045], [9.71, 9.872, 23.725], [8.56, 1.122, 23.296], [7.304, 1.122, 21.71], [5.805, 2.75, 16.446], [6.005, 8.035, 18.079], [10.032, 1.125, 21.912], [4.777, 1.115, 21.91], [3.41, 9.825, 19.665], [4.937, 5.859, 15.975], [4.782, 4.618, 21.919], [3.313, 8.114, 23.307], [6.182, 2.897, 20.014], [4.787, 6.337, 18.29], [8.56, 4.622, 23.299], [10.165, 9.971, 18.202], [5.894, 9.868, 22.199], [3.463, 2.821, 19.91], [8.684, 9.868, 19.534], [8.668, 7.808, 17.922], [2.057, 1.126, 21.722], [4.781, 8.116, 21.916], [8.699, 2.835, 19.74], [7.27, 6.373, 23.678], [0.884, 1.063, 18.084], [0.651, 6.372, 22.207], [5.899, 6.368, 22.204], [3.316, 4.615, 23.312], [10.196, 2.868, 18.205], [6.179, 9.764, 20.063], [3.455, 7.951, 17.817], [3.639, 4.447, 17.957], [2.85, 2.391, 13.073], [7.965, 4.052, 15.151], [8.681, 6.344, 19.923], [9.721, 4.703, 15.586], [0.77, 8.136, 18.144], [2.069, 4.02, 16.503], [1.577, 9.113, 12.294], [6.425, 4.586, 16.184], [3.175, 5.633, 11.957], [1.783, 7.753, 16.053], [8.83, 1.314, 17.645], [5.191, 1.16, 15.405], [3.654, 1.216, 17.943], [5.026, 9.906, 16.184], [6.946, 1.053, 14.516], [2.332, 5.705, 15.484], [4.3, 5.582, 13.486], [7.758, 4.348, 12.922], [10.035, 6.567, 16.21], [7.701, 2.17, 15.956], [7.706, 7.745, 15.34], [8.208, 9.762, 14.386], [5.343, 8.028, 14.963], [6.625, 0.863, 12.21]]}, "structure_after_r2SCAN": {"cell_angstrom": [10.5, 10.5, 29.0], "elements": "Si O O Si O O O O O O O O O O Si O O O O Si O Si O Si O O O Si O O Si O Si Si O O O O O Si O O Si Si Si Si Si O O O O O O Si Si O O O Si Si Si Si O O O O O O Si Si O O O O Hf O O Hf Hf O O Hf O O O O O Hf Hf O O Hf Hf O O Hf O O O O O Hf O O O Hf Hf Hf O O Hf O O O Hf O O O O O O O O Hf O Hf Hf Hf Hf O O O O O O O O Hf Hf Hf Hf O O O Ca O O Mg O Mg O Mg Mg Ca O Mg O O O O O Ca O Mg O Ca Ca Ca", "tags": "100111110011010010000000101011011001100100010100000110010011110011111001221221222221111112221121211121212221121212221122112211212111221212221111111111111111111111111111", "positions_angstrom": [[5.698, 5.416, 9.869], [6.033, 1.217, 6.302], [3.886, 8.082, 8.618], [4.74, 2.793, 10.637], [3.591, -0.224, 13.424], [1.247, 6.387, 11.713], [10.105, 0.188, 10.024], [6.136, 2.49, 9.807], [4.447, 2.524, 8.029], [1.002, 2.716, 5.266], [2.726, 7.869, 14.35], [7.957, 2.579, 11.604], [8.086, 0.843, 7.988], [1.496, 7.956, 9.736], [3.244, 1.565, 8.559], [6.092, 9.52, 7.834], [1.741, 3.946, 11.731], [9.304, 9.105, 8.037], [6.905, 5.936, 6.031], [1.547, 9.244, 5.869], [5.449, 5.414, 8.281], [9.769, 4.477, 8.498], [0.288, 3.91, 7.398], [2.596, 6.413, 5.992], [9.511, 8.139, 15.891], [10.462, 9.365, 5.59], [7.925, 9.824, 10.244], [6.982, 0.121, 7.005], [4.88, 2.307, 12.133], [4.486, 4.467, 10.521], [2.14, 1.703, 5.88], [9.703, 4.816, 12.401], [3.375, 4.517, 14.801], [4.805, 9.402, 8.806], [7.857, 9.764, 5.936], [8.743, 3.288, 9.054], [5.6, 6.871, 10.487], [8.753, 5.523, 7.808], [1.642, 5.239, 5.394], [2.955, 8.824, 13.116], [5.622, 3.816, 6.13], [9.032, 7.354, 5.973], [8.516, 5.862, 6.244], [8.632, 6.737, 16.028], [4.952, 2.414, 6.478], [9.289, 9.814, 11.229], [9.152, 8.893, 6.402], [4.192, 6.049, 5.973], [2.104, 0.169, 5.328], [2.278, 7.878, 5.287], [9.487, 4.816, 5.383], [3.317, 2.043, 10.115], [9.852, 8.27, 11.253], [5.515, 5.344, 6.645], [2.284, 7.912, 8.37], [5.21, 9.461, 10.378], [2.138, 6.531, 7.547], [2.01, 1.713, 7.516], [8.872, 10.331, 8.992], [0.924, 7.908, 11.234], [0.446, 4.877, 11.443], [7.592, 3.203, 10.2], [3.814, 0.082, 8.396], [1.738, 9.137, 7.473], [0.067, 4.992, 9.813], [8.974, -0.128, 12.647], [7.09, 4.787, 10.415], [3.869, 7.874, 12.049], [5.352, 8.184, 11.42], [0.465, 4.179, 5.808], [3.65, 2.209, 5.531], [6.397, 8.43, 12.564], [6.861, 8.734, 23.447], [1.614, 1.723, 23.465], [6.986, 6.96, 19.367], [1.614, 8.727, 23.453], [4.057, 5.22, 23.514], [1.879, 7.007, 19.382], [5.486, 1.723, 21.973], [9.301, 1.727, 23.511], [6.861, 1.73, 23.441], [0.241, 8.728, 21.981], [9.303, 5.23, 23.505], [0.628, 3.668, 17.95], [-0.102, 2.142, 16.094], [8.585, 3.499, 17.754], [3.112, 2.912, 14.694], [4.516, 1.637, 18.127], [7.17, 3.468, 19.381], [1.613, 5.23, 23.463], [4.057, 1.718, 23.509], [0.243, 1.729, 21.99], [1.974, 3.431, 19.443], [0.528, 1.744, 19.755], [9.626, 3.478, 21.695], [4.484, 8.735, 17.985], [1.65, 6.975, 21.501], [0.468, 8.741, 19.802], [5.795, -0.09, 18.028], [5.819, 3.583, 17.876], [6.898, 6.977, 21.496], [9.752, 5.209, 18.298], [9.624, 6.979, 21.689], [0.507, 5.276, 19.89], [1.653, 3.48, 21.508], [8.156, 6.978, 23.078], [2.905, -0.03, 23.086], [7.184, 0.005, 19.385], [3.024, 5.217, 19.568], [6.899, 3.485, 21.492], [1.929, -0.04, 19.373], [4.056, 8.72, 23.511], [5.715, 5.242, 19.813], [9.302, 8.728, 23.504], [8.152, -0.022, 23.075], [6.896, -0.022, 21.489], [5.24, 1.593, 16.183], [5.644, 6.9, 17.856], [9.625, -0.019, 21.691], [4.37, -0.029, 21.69], [3.011, 8.704, 19.542], [4.577, 4.945, 15.904], [4.375, 3.474, 21.698], [2.905, 6.97, 23.087], [5.784, 1.777, 19.804], [4.41, 5.235, 18.09], [8.153, 3.478, 23.078], [9.742, 8.832, 18.021], [5.487, 8.724, 21.979], [3.059, 1.698, 19.683], [8.272, 8.737, 19.355], [8.282, 6.795, 17.64], [1.649, -0.018, 21.501], [4.373, 6.972, 21.696], [8.31, 1.724, 19.521], [6.863, 5.229, 23.457], [0.498, -0.093, 17.874], [0.244, 5.228, 21.986], [5.492, 5.224, 21.984], [2.908, 3.471, 23.091], [9.851, 1.704, 18.019], [5.766, 8.635, 19.827], [3.092, 6.928, 17.654], [3.22, 3.331, 17.718], [2.712, 1.909, 12.757], [7.472, 3.058, 14.976], [8.265, 5.243, 19.65], [9.127, 3.551, 15.785], [0.381, 7.023, 17.947], [1.655, 3.16, 16.239], [1.603, 9.025, 12.186], [5.805, 3.407, 15.898], [3.082, 5.441, 11.879], [1.381, 7.019, 15.856], [8.454, 0.174, 17.474], [4.817, -0.016, 15.066], [3.26, 0.028, 17.78], [4.756, 8.824, 16.046], [6.704, 0.021, 14.442], [1.961, 4.99, 15.412], [4.009, 5.24, 13.504], [7.741, 4.304, 13.048], [9.629, 5.438, 16.022], [7.236, 1.079, 15.92], [7.464, 6.687, 14.931], [8.061, 8.863, 14.063], [5.08, 7.046, 14.851], [6.735, 0.723, 12.344]]}, "run_times": ["melt and quench of 2 cells with the learned potential PET-MAD, 64 runs (168 atoms): 3,122 to 6,261 s each on 4 vCPUs (AMD EPYC, Intel Xeon).", "r²SCAN relaxation, 127 runs (168 atoms): 114 to 1,164 s each on 16 vCPUs (AMD EPYC, Intel Xeon).", "HSE06 single point, 4 runs (168 atoms): 612 to 856 s each on 16 vCPUs (AMD EPYC, Intel Xeon)."]}